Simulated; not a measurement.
{"formula": "Ca5Pt3", "space_group": "P6_3/mcm", "property": "Bader charges", "method": {"name": "r²SCAN, with Bader's analysis of the density", "program": "our DFT code", "known_error": "In our tests on over 100 crystals, our DFT code's and VASP's mean charges of an element differed by 0.01 e in the median, and by about 0.3 e at most, in perchlorates, where our DFT code's match a calculation with all the electrons."}, "notes": ["A Bader charge is not an oxidation state: in a salt it's usually smaller, and in an alloy it also counts how the atoms share the space.", "Our own script averages the atoms' charges, and gives any maximum of the density on a bond between two like atoms of a non-metal or metalloid to those atoms.", "Electrons between the atoms, as in an electride, count as an atom's unless the density has a maximum there.", "The values leave out spin–orbit coupling."], "structure": {"cell": {"a": 8.473, "c": 6.415}, "sites": [["Ca", "4d", "1/3", "2/3", 0], ["Ca", "6g", 0.263, 0, 0.25], ["Pt", "6g", 0.6101, 0, 0.25]], "relaxed_in": "r²SCAN", "starting_structure": "a calculated one from the Alexandria database"}, "values": {"mean_charges_e": {"Ca": 1.3, "Pt": -2.16}, "mean_basin_volumes_Å3": {"Ca": 15.2, "Pt": 41.1}}, "ground_state": {"method": "r²SCAN", "program": "our DFT code", "energy_above_hull_meV_per_atom": 21, "magnetic_order": "none"}, "notes_on_the_results": {"notes": ["The remaining notes are on the crystal's structure and ground state.", "Another structure of this formula, one built by analogy with a form of Ca₅Zn₃, in space group I4/mcm, lies 14 meV per atom below the crystal."]}, "run_times": {"this_property": ["Our DFT code, r²SCAN single point with Bader charges (16 atoms, 288 k-points): 48 s on 4 vCPUs (Intel Xeon)."]}}